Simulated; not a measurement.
{"formula": "MgCoTeO6", "space_group": "P-31c", "property": "effective masses", "method": {"name": "r²SCAN+U without spin–orbit coupling or phonons, as the bare bands' conductivity masses, averaged over each edge's carriers at 300 K", "program": "The DFT code and BoltzTraP2 26.3.1"}, "notes": ["A carrier's mass is the harmonic mean over directions.", "The distance to the next band is the least at one k-point, among the states within 0.1 eV of the edge.", "The masses are averaged over magnetic domains.", "The moments are held in their order, which a real crystal may have lost at 300 K. Another order, even of nearly the same energy, can halve or double a heavy mass.", "These masses can depend strongly on the U, and with the same U two codes differed by a quarter in one of our tests. Real carriers in such a crystal may hop as small polarons, which are left out.", "The remaining notes are on the crystal's structure and ground state.", "In our tests on oxides, the gap in r²SCAN with a U missed measured ones by 0.5 eV on average, and was about as often too wide as too narrow.", "r²SCAN+U can choose the wrong magnetic order, or give one to a crystal that really has none."], "caution": "Some of these results are doubtful; see the notes after them.", "values": {"electron_mass_mₑ": 6.7, "electron_masses_by_direction_mₑ": {"in the ab plane": 4.9, "along c": 23}, "electron_density_of_states_mass_mₑ": 7.0, "effective_density_of_conduction_states_at_300_K_per_cm3": 4.6e+20, "distance_to_the_next_conduction_band_of_its_spin_eV": 0.0, "hole_mass_mₑ": 8.5, "hole_masses_by_direction_mₑ": {"in the ab plane": 15, "along c": 4.6}, "hole_density_of_states_mass_mₑ": 13, "effective_density_of_valence_states_at_300_K_per_cm3": 1.2e+21, "distance_to_the_next_valence_band_of_its_spin_eV": 0.0}, "structure": {"cell": {"a": 4.929, "c": 9.02}, "sites": [["Mg", "2b", 0, 0, 0], ["Co", "2c", "1/3", "2/3", 0.25], ["Te", "2d", "2/3", "1/3", 0.25], ["O", "12i", 0.0084, 0.3584, 0.1358]], "relaxed_in": "r²SCAN+U (U = 2.3 eV on Co)", "starting_structure": "a calculated one from the Alexandria database"}, "ground_state": {"method": "r²SCAN+U", "program": "dft", "energy_above_hull_meV_per_atom": 46, "magnetic_order": "antiferromagnetic"}, "notes_on_the_results": {"notes": ["Two bands of one spin meet at the valence top.", "The gap of these bands, 1.43 eV, is well under HSE06's, 2.67, but HSE06 can overstate the gaps of such compounds, so either may be the nearer.", "The magnetic cell is twice as large as the crystal's primitive cell. That folds the bands, so the next band can be the same one, brought from another wavevector."], "on_the_method": {"known_error": "We have no test on magnets or on bands as narrow as its electrons' and holes', whose masses depend strongly on the functional and the U, and whose real carriers often hop as small polarons."}}, "run_times": {"this_property": ["r²SCAN+U single point with band energies, 6 runs (36 atoms, 128 k-points, spin-polarised): from 37 s (bands at 1 k-point) to 2.5 min (bands at 320 k-points) on 16 vCPUs (AMD EPYC), summing to 10 min.", "BoltzTraP2, band interpolation and Boltzmann transport (36 atoms, 20 bands, 427 irreducible k-points): 8 s on 4 vCPUs (AMD EPYC).", "Together these used 2.7 vCPU-hours."]}}